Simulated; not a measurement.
{"formula": "K3B6O10Cl", "space_group": "R3m", "property": "an insulator's quasiparticle gap, with spin–orbit coupling", "method": {"name": "G₀W₀ with spin–orbit coupling, starting from the crystal as relaxed in r²SCAN", "program": "dft", "run_in": "G₀W₀ from r²SCAN", "as_run": ["G₀W₀ from r²SCAN, by the DFT code, on the structure that r²SCAN relaxed in the DFT code, with the screening's full dependence on frequency and without phonons."], "in_general": "One step of many-body perturbation theory corrects the band edges, usually r²SCAN's. With elements beyond Ni, each then moves as spin–orbit coupling moves it in r²SCAN. Excitons and phonons are left out. On 23 heavy-atom crystals it missed measured gaps by 0.2 eV on average and 0.9 at worst, mostly too wide. Beyond those, CsF's was 0.8 too narrow. Copper's filled d levels make gaps about 1 eV too narrow, probably partly because our basis is incomplete. The DFT code calculates the quasiparticle levels, and r²SCAN's with and without the coupling. Our own scripts extrapolate the first in plane waves and k-points, interpolate them onto the crystal's denser bands, and add the coupling's effect.", "caveats": ["Leaving out phonons usually makes such a gap too wide, but G₀W₀ itself can fall short here, and the two errors then partly cancel: against measured gaps with the phonons' narrowing removed, G₀W₀ from r²SCAN was 0.3 eV too narrow in MgO and 0.9 in LiF.", "No parameter was fitted to measurement, but r²SCAN is G₀W₀'s usual start here because it came nearest to measured gaps in tests, which may have included this crystal."]}, "notes": ["G₀W₀ from r²SCAN, by the DFT code, on the structure that r²SCAN relaxed in the DFT code, with the screening's full dependence on frequency and without phonons.", "Leaving out phonons usually makes such a gap too wide, but G₀W₀ itself can fall short here, and the two errors then partly cancel: against measured gaps with the phonons' narrowing removed, G₀W₀ from r²SCAN was 0.3 eV too narrow in MgO and 0.9 in LiF."], "structure": {"cell": {"a": 10.073, "c": 8.86}, "sites": [["K", "9b", 0.1538, 0.8462, 0], ["B", "9b", 0.1506, 0.8494, 0.5538], ["B", "9b", 0.246, 0.754, 0.3354], ["O", "3a", 0, 0, 0.6601], ["O", "9b", 0.2228, 0.7772, 0.4925], ["O", "18c", 0.0994, 0.4319, 0.257], ["Cl", "3a", 0, 0, 0.2098]], "relaxed_in": "r²SCAN", "starting_structure": "a measured one from the Crystallography Open Database"}, "values": {"band_gap_by_G₀W₀_in_eV": 8.95, "least_direct_gap_by_G₀W₀_in_eV": 9.01, "excess_of_the_least_direct_gap_over_the_band_gap_by_G₀W₀_in_eV": 0.06}, "notes_on_the_results": {"notes": ["Band gap by G₀W₀: 8.95 eV, indirect, from the zone-boundary point k = (0.5, 0.5, 0) to Γ. The least direct gap is 9.01 eV, at Γ. Other k-points, in another valley or along a flat band, lie so near an edge in energy that whether the gap is direct is too close to tell. Taken at face value, the valence band is 0.02 eV lower at the zone-boundary point k = (0.5, 0, 0.5) than at the zone-boundary point k = (0.5, 0.5, 0). In r²SCAN the valence-band top is at Γ, where G₀W₀'s band is too near its own top to tell which is higher. Here k is in the reciprocal axes of the conventional cell. No atom is heavy enough for spin–orbit coupling to matter, so it wasn't calculated.", "In r²SCAN, G₀W₀'s two edge states lie 6.14 eV apart. With bare exact exchange in place of r²SCAN's exchange and correlation they would lie 14.2 eV apart, so screening takes back 5.3 eV. The quasiparticles' weights Z are 0.82 at the top and 0.88 at the bottom.", "Convergence: 32 k-points, with the screening and the empty bands cut off at 100 eV, give an unconverged 8.63 eV. Extrapolating the mesh, from 16 and 32 points, changes that by −0.01 eV. Extrapolating the basis, by runs with harder PAW files and cutoffs of up to 260 eV on a coarser mesh, and by a remainder that is fitted to higher cutoffs in small cells, changes it by +0.33 eV. The numerical error is about ±0.06 eV, mostly from the basis."], "on_the_method": {"caveats": ["The numerical error is about ±0.06 eV, mostly from the basis."], "uncertainty_of_the_calculation": {"band gap": "0.06 eV"}}}, "run_times": {"this_calculation": ["G₀W₀@r²SCAN quasiparticle energies with their ground state, 4 runs (20 atoms): from 6 s (4 k-points, 645 bands, 100 eV screening cutoff) to 29 s (16 k-points, 645 bands, 100 eV screening cutoff) on 4 vCPUs (AMD EPYC), summing to 67 s.", "G₀W₀@r²SCAN quasiparticle energies with their ground state, 2 runs (20 atoms): 17 s (32 k-points, 645 bands, 100 eV screening cutoff) and 21 s (4 k-points, 2,527 bands, 260 eV screening cutoff) on 16 vCPUs (AMD EPYC).", "r²SCAN single point with band energies (20 atoms, 54 k-points, bands at 4 k-points): 8 s on 4 vCPUs (AMD EPYC).", "Together these used 15 vCPU-minutes."]}}